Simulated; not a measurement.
{"formula": "BaCo2(PO4)2", "space_group": "P-3", "property": "infrared spectrum", "method": {"name": "r²SCAN+U (U = 2.3 eV on Co), from the harmonic vibrations at Γ and the Born charges, with those charges from Berry phases, and with the electronic permittivity in HSE06", "program": "dft", "known_error": "In our tests of r²SCAN on 200 measured infrared and Raman lines of 41 crystals, half of the frequencies were within 1.6% and nine in ten within 7%, soft ones worst, but no intensity was compared with a measurement; none of those tests was on a magnet."}, "notes": ["In our tests HSE06's electronic permittivity was 5% below the measured one in MnO, and 7 to 25% below PBEsol+U's in four oxides.", "By symmetry, the optical modes are 6Ag + 6Eg, seen in Raman spectra alone; and 6Au + 6Eu, seen in infrared spectra alone.", "Only a few kinds of bond are examined in naming a mode's motion, so it may also stretch others.", "The lines are at their harmonic, transverse frequencies. Stability away from Γ wasn't calculated. Intensities are areas, averaged over directions and for a mole of the formula as it's written. A relative one has the largest as 100, and is null where symmetry forbids the line. Brackets give the direction of the field that is absorbed. Only the main shares of the kinetic energy are given.", "The remaining notes are on the crystal's structure and ground state.", "A real form can lie above another if it is made at high pressure or temperature. DFT can also misrank two forms, as r²SCAN puts rutile above anatase, and hcp Co above bcc.", "In our tests on oxides, the gap in r²SCAN with a U missed measured ones by 0.5 eV on average, and was about as often too wide as too narrow.", "r²SCAN+U can choose the wrong magnetic order, or give one to a crystal that really has none."], "caution": "The crystal's structure or ground state is in some doubt; see the notes after the results.", "structure": {"cell": {"a": 5.341, "c": 8.11}, "sites": [["Ba", "1a", 0, 0, 0], ["Co", "2d", "1/3", "2/3", 0.3083], ["P", "2d", "1/3", "2/3", 0.7287], ["O", "2d", "1/3", "2/3", 0.5432], ["O", "6g", 0.0381, 0.4302, 0.7979]], "relaxed_in": "r²SCAN+U (U = 2.3 eV on Co)", "starting_structure": "a calculated one from the Materials Project"}, "values": {"infrared_active_lines": 12, "strongest_line_cm-1": 972, "its_intensity_km_per_mol": 4046, "total_intensity_km_per_mol": 8422, "highest_polar_longitudinal_frequency_cm-1": 1273, "lines": [{"frequency_cm-1": 56, "symmetry": "Eu (⊥ c)", "relative_intensity": 2, "raman_active": false, "kinetic_energy": "O 60%, Ba 25%"}, {"frequency_cm-1": 66, "symmetry": "Eg", "relative_intensity": null, "raman_active": true, "kinetic_energy": "Co 43%, O 43%"}, {"frequency_cm-1": 107, "symmetry": "Eu (⊥ c)", "relative_intensity": 3, "raman_active": false, "kinetic_energy": "Ba 44%, O 39%"}, {"frequency_cm-1": 109, "symmetry": "Au (∥ c)", "relative_intensity": 3, "raman_active": false, "kinetic_energy": "Ba 55%, O 37%"}, {"frequency_cm-1": 134, "symmetry": "Eg", "relative_intensity": null, "raman_active": true, "kinetic_energy": "O 80%", "motion": "turns PO₄ groups"}, {"frequency_cm-1": 140, "symmetry": "Ag", "relative_intensity": null, "raman_active": true, "kinetic_energy": "O 58%, Co 27%"}, {"frequency_cm-1": 203, "symmetry": "Au (∥ c)", "relative_intensity": 0, "raman_active": false, "kinetic_energy": "O 66%, Co 20%", "motion": "turns PO₄ groups"}, {"frequency_cm-1": 242, "symmetry": "Ag", "relative_intensity": null, "raman_active": true, "kinetic_energy": "Co 60%, O 40%"}, {"frequency_cm-1": 272, "symmetry": "Eu (⊥ c)", "relative_intensity": 16, "raman_active": false, "kinetic_energy": "O 55%, Co 40%"}, {"frequency_cm-1": 283, "symmetry": "Eg", "relative_intensity": null, "raman_active": true, "kinetic_energy": "O 57%, Co 37%"}, {"frequency_cm-1": 323, "symmetry": "Ag", "relative_intensity": null, "raman_active": true, "kinetic_energy": "O 68%, P 26%", "motion": "shifts PO₄ groups"}, {"frequency_cm-1": 344, "symmetry": "Au (∥ c)", "relative_intensity": 9, "raman_active": false, "kinetic_energy": "Co 49%, O 37%"}, {"frequency_cm-1": 431, "symmetry": "Eu (⊥ c)", "relative_intensity": 5, "raman_active": false, "kinetic_energy": "O 85%", "motion": "bends PO₄ groups"}, {"frequency_cm-1": 441, "symmetry": "Eg", "relative_intensity": null, "raman_active": true, "kinetic_energy": "O 87%", "motion": "bends PO₄ groups"}, {"frequency_cm-1": 566, "symmetry": "Eu (⊥ c)", "relative_intensity": 13, "raman_active": false, "kinetic_energy": "O 73%, P 24%", "motion": "bends PO₄ groups"}, {"frequency_cm-1": 569, "symmetry": "Eg", "relative_intensity": null, "raman_active": true, "kinetic_energy": "O 75%, P 22%", "motion": "bends PO₄ groups"}, {"frequency_cm-1": 619, "symmetry": "Au (∥ c)", "relative_intensity": 10, "raman_active": false, "kinetic_energy": "O 69%, P 31%", "motion": "bends PO₄ groups"}, {"frequency_cm-1": 662, "symmetry": "Ag", "relative_intensity": null, "raman_active": true, "kinetic_energy": "O 74%, P 19%", "motion": "bends PO₄ groups"}, {"frequency_cm-1": 967, "symmetry": "Au (∥ c)", "relative_intensity": 2, "raman_active": false, "kinetic_energy": "O 94%", "motion": "stretches P–O"}, {"frequency_cm-1": 969, "symmetry": "Ag", "relative_intensity": null, "raman_active": true, "kinetic_energy": "O 94%", "motion": "stretches P–O"}, {"frequency_cm-1": 972, "symmetry": "Eu (⊥ c)", "relative_intensity": 100, "raman_active": false, "kinetic_energy": "O 58%, P 42%", "motion": "stretches P–O antisymmetrically"}, {"frequency_cm-1": 981, "symmetry": "Eg", "relative_intensity": null, "raman_active": true, "kinetic_energy": "O 58%, P 42%", "motion": "stretches P–O antisymmetrically"}, {"frequency_cm-1": 1176, "symmetry": "Ag", "relative_intensity": null, "raman_active": true, "kinetic_energy": "O 66%, P 34%", "motion": "stretches P–O antisymmetrically"}, {"frequency_cm-1": 1196, "symmetry": "Au (∥ c)", "relative_intensity": 45, "raman_active": false, "kinetic_energy": "O 69%, P 31%", "motion": "stretches P–O antisymmetrically"}]}, "ground_state": {"method": "r²SCAN+U", "program": "dft", "energy_above_hull_meV_per_atom": 24, "magnetic_order": "antiferromagnetic"}, "notes_on_the_results": {"notes": ["The Born charges, as means over directions and each element's atoms, are 2.77 for Ba, 2.13 for Co, 3.57 for P and −1.77 for O. A line's dipole needn't follow from the mean Born charges, since their principal values run from −2.89 to −1.01 for O.", "The remaining notes are on the crystal's structure and ground state.", "The crystal lies 24 meV per atom above another structure of this formula, a measured one (COD 2007824) in space group R-3."]}, "run_times": {"this_property": ["r²SCAN+U finite-difference Γ-point phonons with their ground state (13 atoms, 48 k-points, spin-polarised): 8.7 min on 16 vCPUs (Intel Xeon).", "r²SCAN+U single point with Berry-phase polarisation (13 atoms, 75 k-points, spin-polarised): 21 s on 4 vCPUs (Intel Xeon).", "r²SCAN+U single point with Berry-phase polarisation, 13 runs (13 atoms, 75 k-points, spin-polarised): 7 to 27 s each on 16 vCPUs, summing to 2.3 min.", "HSE06 single point (13 atoms, 18 k-points, spin-polarised): 46 s on 16 vCPUs (AMD EPYC).", "HSE06 DFPT permittivity and Born charges with their ground state (13 atoms, 18 k-points, further k-points of its own for the field's response, spin-polarised): 3.8 min on 16 vCPUs (Intel Xeon).", "Together these used 4.2 vCPU-hours."]}}